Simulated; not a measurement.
{"formula": "Ag0.5Cu0.5AlO2", "space_group": "R-3m", "property": "random alloy", "of": {"alloy": "Ag1-xCuxAlO2", "x": 0.5}, "method": {"name": "r²SCAN on a special quasirandom cell of 120 atoms, at 0 K and without the entropy of mixing; the gap is HSE06's without spin–orbit coupling, self-consistent on one k-point, plus what a dense mesh adds in the end members, and with degenerate band edges averaged", "program": "The DFT code, and icet 4.0 for the arrangement", "known_error": "In our tests on 80 compounds of Cu or Ag, HSE06 missed the measured gap by 0.35 eV on average, and was usually too narrow; in 15 alloys, mostly of tetrahedral semiconductors, its bowing was 0.2 eV off on average."}, "notes": ["The distances are means over each shared site's 2 nearest atoms.", "The formation energy is relative to fcc Cu, fcc Ag, fcc Al and O₂ molecules.", "r²SCAN binds monovalent Cu in oxides too weakly against divalent Cu and the metal, by about 0.1 eV for each Cu atom in our test against measurement. So it makes Cu₂O unstable against CuO and Cu, though the real one is stable.", "Coordinates of k are in the reciprocal axes of the conventional cell."], "structure": {"cell": {"a": 2.86, "c": 17.679}, "sites": [[{"Ag": 0.5, "Cu": 0.5}, "3a", 0, 0, 0], ["Al", "3b", 0, 0, 0.5], ["O", "6c", 0, 0, 0.1123]], "relaxed_in": "r²SCAN", "starting_structure": "one between the relaxed AgAlO2 and CuAlO2, both begun in the structure of AgAlO2, which is a calculated one from the Materials Cloud three-dimensional crystals database, as copied in the data set Massive Atomic Diversity"}, "values": {"band_gap_eV": 3.02, "band_gap_with_spin_orbit_eV": 3.01, "gap_type": "indirect", "valence_top_at": "zone-boundary point k = (0, 0.5, 1)", "conduction_bottom_at": "Γ", "least_direct_gap_at_the_points_calculated_eV": 4.02, "bowing_at_this_x_eV": 0.65, "end_members_gaps_in_this_structure_eV": {"AgAlO2": 2.8, "CuAlO2": 3.5}, "mixing_energy_meV_per_atom": 13.7, "interaction_parameter_eV_per_shared_site": 0.219, "formation_energy_eV_per_atom": -2.221, "density_g_per_cm3": 5.75, "volume_Å3_per_atom": 10.44, "volume_above_vegards_law_percent": -0.1, "mean_nearest_neighbour_distances_Å": {"Ag–O": 2.06, "Cu–O": 1.91}}, "ground_state": {"method": "r²SCAN", "program": "dft", "energy_above_hull_meV_per_atom": 39}, "notes_on_the_results": {"notes": ["The bowing is of the gap from zone-boundary point k = (0, 0.5, 1) to Γ, which is 2.81 eV in AgAlO2 and 3.55 in CuAlO2.", "Among measured and predicted phases the hull is of Al2O3 (R-3c), CuO (C2/c) and Ag, and lies 25 meV per atom below the end members in this structure, from which the mixing energy is taken.", "The structure is the supercell's average, in AgAlO2's symmetry, and the atoms lie up to 0.15 Å from its sites. A learned potential took the relaxation's first steps, and DFT finished it.", "Another structure of this formula, one from OQMD in space group P-6m2, lies 13 meV per atom below the crystal. That structure has a formation energy of −2.234 eV per atom and 10.5 Å³ per atom, and is listed with 8 atoms in its primitive cell. On its own mesh of k-points, that structure's gap is 1.3 eV in r²SCAN."]}, "run_times": {"this_property": ["r²SCAN single point, 3 runs (4 atoms): from 5 s (1,024 k-points) to 6 s (240 k-points) on 4 vCPUs (AMD EPYC), summing to 17 s.", "r²SCAN relaxation (4 atoms, 256 k-points, 5 steps): 5 s on 4 vCPUs (AMD EPYC).", "r²SCAN single point with band energies, 2 runs (4 atoms, 256 k-points): 4 s (bands at 155 k-points) and 4 s (bands at 28 k-points) on 4 vCPUs (AMD EPYC).", "The learned potential PET-MAD, first guess at the structure, which DFT may not use (4 atoms): 14 s on 4 vCPUs (Intel Xeon).", "r²SCAN single point, 3 runs (4 atoms): from 3 s (240 k-points) to 4 s (1,323 k-points) on 4 vCPUs (AMD EPYC), summing to 11 s.", "r²SCAN relaxation (4 atoms, 256 k-points, 6 steps): 4 s on 4 vCPUs (AMD EPYC).", "r²SCAN relaxation (120 atoms, 2×2×2 k-mesh, 4 steps): 47 s on 16 vCPUs (AMD EPYC).", "r²SCAN single point with band energies, 4 runs (4 atoms): from 2 s (30 k-points, bands at 7 k-points) to 3 s (256 k-points, bands at 50 k-points) on 4 vCPUs (AMD EPYC), summing to 10 s.", "r²SCAN single point with band energies (120 atoms, 1 k-point, bands at 25 k-points): 3.4 min on 16 vCPUs (Intel Xeon).", "The learned potential PET-MAD, relaxations of the shaken end members, with the choice of their supercell (120 atoms): 45 s on 4 vCPUs (AMD EPYC).", "HSE06 single point with band energies, 4 runs (4 atoms, bands at 7 k-points): from 8 s (256 k-points) to 8 s (30 k-points) on 16 vCPUs (Intel Xeon), summing to 32 s.", "icet and the learned potential PET-MAD, search for a special quasirandom structure, and its relaxation to start DFT from (120 atoms): 45 s on 4 vCPUs (AMD EPYC).", "r²SCAN+SOC single point with band energies, 2 runs (4 atoms, 30 k-points, bands at 7 k-points): 3 s each on 4 vCPUs (AMD EPYC).", "HSE06 single point with unfolded bands (120 atoms, 1 k-point, bands at 7 k-points): 35 min on 16 vCPUs (AMD EPYC).", "Together these used 11 vCPU-hours.", "Its runs, timed or not, include those on its pure end members."]}}